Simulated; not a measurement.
{"formula": "Ca2AlSn", "space_group": "P2_1/m", "property": "relaxed structure and formation energy", "method": {"name": "r²SCAN", "program": "dft", "known_error": "On alloys and other crystals with few anions or none in our tests, it missed measured formation enthalpies by 0.05 eV per atom and volumes by 1.5% on average. Its competing phases and elements may have used any of our builds. Put on one zero, their energies agreed within 0.13 meV per atom in nine of ten, but about one magnetic run in fifty ended in another state."}, "notes": ["A learned potential took the relaxation's first steps, and DFT finished it. No distortion of lower symmetry was looked for, except any that an order of spins or orbitals brings, so the crystal may be unstable against one.", "The values with spin–orbit coupling rest on a further run, with no atom moved. All the others leave it out.", "The hull is built from a list of measured and predicted phases of these elements, in the same method. Most of those were relaxed by a learned potential and then loosely by DFT, which in a few left the potential's cell as it was.", "The states at the Fermi level are averaged over about 0.1 eV.", "A label such as Ca1 counts that element's sites, in the structure's order.", "The formation energy is relative to fcc Ca, fcc Al and grey Sn.", "Our list of phases has no other structure of this formula, so none was compared.", "r²SCAN puts grey tin, the reference for Sn, about 0.1 eV per atom too far below white tin, the metal (against the real difference in Mehl et al., arXiv:2010.07168). So a metal's formation energy can be about 0.1 eV too high for each Sn atom, as our fit to measured intermetallics also finds, with a wide scatter. That changes its energy above the hull only where elemental Sn is a competing phase."], "values": {"formation_energy_eV_per_atom": -0.548, "energy_above_hull_meV_per_atom": 63, "cohesive_energy_eV_per_atom": 3.3, "band_gap_eV": 0.0, "states_at_fermi_level_per_eV_per_atom": 0.39, "unenhanced_sommerfeld_coefficient_mJ_per_K2_per_mol_of_atoms": 0.92, "density_g_per_cm3": 3.19, "volume_Å3_per_atom": 29.36, "magnetic_order": "none", "formation_energy_with_spin_orbit_eV_per_atom": -0.549, "band_gap_with_spin_orbit_eV": 0.0, "states_at_fermi_level_with_spin_orbit_per_eV_per_atom": 0.39, "dimensions_of_bonding": 3, "is_polar": false, "nearest_neighbours_Å": {"Al–Sn": 2.76, "Ca–Al": 3.28}, "neighbours": {"Ca1": "4 Al (1 at 3.28, 2 at 3.29 and 1 at 3.40 Å), 3 Sn (2 at 3.30 and 1 at 3.37 Å) and 6 Ca (2 at 3.90 and 4 at 4.07 Å)", "Ca2": "3 Al (2 at 3.28 and 1 at 3.38 Å), 4 Sn (2 at 3.30, 1 at 3.31 and 1 at 3.36 Å) and 6 Ca (2 at 3.88, 2 at 4.07 and 2 at 4.10 Å)", "Al": "2 Sn at 2.76 Å (105° apart) and 7 Ca at 3.28 to 3.40 Å", "Sn": "2 Al at 2.76 Å (105° apart) and 7 Ca at 3.30 to 3.37 Å"}, "lowest_mixture_of_other_formulas": [{"formula": "CaAl2", "space_group": "Fd-3m", "share_of_atoms": 0.375, "formation_energy_eV_per_atom": -0.363, "structure_is_from": "the Materials Project"}, {"formula": "Ca2Sn", "space_group": "Pnma", "share_of_atoms": 0.375, "formation_energy_eV_per_atom": -0.766, "structure_is_from": "the Materials Project"}, {"formula": "CaSn", "space_group": "Cmcm", "share_of_atoms": 0.25, "formation_energy_eV_per_atom": -0.75, "structure_is_from": "the Materials Project"}], "energy_above_that_mixture_meV_per_atom": 63}, "structure": {"cell": {"a": 6.204, "b": 4.39, "c": 9.033, "beta": 107.3}, "sites": [["Ca", "2e", 0.211, 0.25, 0.4301], ["Ca", "2e", 0.7082, 0.25, 0.9293], ["Al", "2e", 0.6388, 0.25, 0.2865], ["Sn", "2e", 0.1419, 0.25, 0.7861]], "relaxed_in": "r²SCAN", "before_relaxation": {"source": "a guess, made by putting other elements into a known structure and scaling its cell", "space_group": "P2_1/m", "cell": {"a": 6.324, "b": 4.224, "c": 9.204, "beta": 107.39}, "sites": [["Ca", "2e", 0.2055, 0.25, 0.4249], ["Ca", "2e", 0.7164, 0.25, 0.9334], ["Al", "2e", 0.6541, 0.25, 0.2803], ["Sn", "2e", 0.1544, 0.25, 0.7826]]}}, "notes_on_the_results": {"notes": ["No lower state came from starting with parallel or opposed spins. The first, coarse run had moments, which died in the relaxation."]}, "run_times": {"relaxation_and_ground_state": ["The learned potential PET-MAD, first guess at the structure, which DFT may not use (8 atoms): 13 s on 4 vCPUs (Intel Xeon).", "r²SCAN single point, 8 runs (8 atoms): from 8 s (144 k-points, light settings) to 23 s (140 k-points, spin-polarised, light settings) on 4 vCPUs, summing to 1.7 min.", "r²SCAN single point, 5 runs: from 8 s (8 atoms, 378 k-points) to 21 s (16 atoms, 72 k-points, spin-polarised, light settings) on 16 vCPUs (Intel Xeon), summing to 69 s.", "r²SCAN relaxation, 2 runs (8 atoms, 168 k-points, spin-polarised, 6 steps): 20 to 27 s each on 16 vCPUs (Intel Xeon).", "r²SCAN single point with band energies (8 atoms, 200 k-points, bands at 272 k-points): 11 s on 16 vCPUs (Intel Xeon).", "r²SCAN single point with density of states (8 atoms, 96 k-points, 768-point k-mesh for the density of states): 10 s on 16 vCPUs (Intel Xeon).", "r²SCAN+SOC single point with density of states (8 atoms, 96 k-points, 768-point k-mesh for the density of states): 51 s on 16 vCPUs (Intel Xeon).", "Together these used 58 vCPU-minutes."]}}